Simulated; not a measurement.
{"formula": "Y2MnRu3", "space_group": "R-3m", "property": "magnetic moments under pressure", "method": {"name": "r²SCAN, from cells of slightly less and more volume with the shape and atoms relaxed, at 0 K", "program": "dft", "known_error": "In our tests of r²SCAN on three strongly magnetic metals, the net moment's fall with pressure was within 12% of the measured one in two of them, but three times too small in YFe₂, and in 29 crystals whose d ln m/d ln V was 1 or more, another meta-GGA found no magnetic order in half, and typically differed by a factor of two in the rest."}, "notes": ["The remaining notes are on the crystal's structure and ground state.", "r²SCAN can give a metal moments that are too large, or that the real one lacks, and can choose the wrong order."], "structure": {"cell": {"a": 5.362, "c": 12.888}, "sites": [["Y", "6c", 0, 0, 0.3765], ["Mn", "3a", 0, 0, 0], ["Ru", "9d", 0.5, 0, 0.5]], "relaxed_in": "r²SCAN", "starting_structure": "a calculated one from the Alexandria database"}, "values": {"log_moment_slope_with_log_volume": 2.55, "hydrostatic_bulk_modulus_GPa": 133}, "ground_state": {"method": "r²SCAN", "program": "dft", "energy_above_hull_meV_per_atom": 0, "magnetic_order": "ferromagnetic"}, "notes_on_the_results": {"notes": ["With 2% less and more volume (steps of 0.02 in ln V), and the shape and atoms relaxed, in the same magnetic order, the pressure changes by +2.81 and −2.53 GPa, which is a bulk modulus of 133 GPa. Each 1% of volume changes a by 0.28% and c by 0.44%.", "The integral of the spin density's size, which is 0.87 μB per atom, changes by −4.47% when squeezed and by +5.73% when stretched, so d ln m/d ln V is 2.55. The net moment changes by +0.095 and −0.130 μB per formula unit."]}, "run_times": {"this_property": ["r²SCAN relaxation in a fixed cell, 7 runs (6 atoms, 1,024 k-points, spin-polarised): from 9 s to 20 s (both of those: 2 steps) on 16 vCPUs (AMD EPYC), summing to 1.8 min."]}}